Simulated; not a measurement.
{"formula": "InAsSe3", "space_group": "C2/m", "property": "Seebeck coefficient against doping and temperature", "of": {"carriers": "holes"}, "method": {"name": "Boltzmann equation at a constant relaxation time, on r²SCAN's bands with spin–orbit coupling and without rVV10", "program": "The DFT code and BoltzTraP2 26.3.1", "known_error": "In our tests on 18 doped crystals with gaps under 1 eV in r²SCAN, it missed 76 measured coefficients by 24 μV/K in the median, and nine in ten by under 100. Our checks add no k-points between the lines that a note describes, so a value can occasionally be off by several times what they show, above all where many bands cross near an edge, as in a supercell."}, "notes": ["The undoped values hang on the gap, and the coefficient above all on the assumption that electrons and holes have the same relaxation time. At 300 K they hold only for a perfect crystal, since a real one's defects can outnumber so few carriers.", "Each mass is that of one parabolic band with as many holes and the same conductivity or Seebeck coefficient. Those are of the holes alone, and count the undoped crystal's own among them.", "While one sign of carrier conducts, the coefficient depends on how the relaxation time changes with energy, and not on its length. The second set of values has scattering in proportion to the density of states, which in doped crystals missed measurements by more, nearly always falling short, and sometimes had the wrong sign.", "The highest power factor is sought among the dopings of 10¹⁷ to 10²¹ per cm³ that give the coefficient the carriers' own sign, and leave the Fermi level within 0.5 eV of the gap.", "Doping only moves the Fermi level in the static crystal's bands, which is crude at 10²¹ per cm³. Phonon drag and polarons are left out, and whether the crystal can be so doped or so heated isn't calculated."], "caution": "Some of these results are doubtful; see the notes after them.", "values": {"net_doping_per_cm3": [1e+18, 1e+19, 1e+20, 1e+21], "seebeck_coefficient_microvolt_per_K": {"300 K": [608, 410, 208, 39], "600 K": [null, 385, 251, null], "900 K": [null, null, 259, null]}, "seebeck_coefficient_with_scattering_by_density_of_states_microvolt_per_K": {"300 K": [636, 442, 240, -12], "600 K": [-307, 218, 252, null], "900 K": [-234, -189, 194, null]}, "seebeck_coefficient_by_axis_microvolt_per_K": {"best conducting": {"300 K": [608, 410, 208, 39], "600 K": [33, 400, 251, 63], "900 K": [-74, 56, 262, 86]}, "second": {"300 K": [null, null, null, null], "600 K": [-473, null, null, null], "900 K": [-326, null, null, null]}, "third": {"300 K": [null, null, null, null], "600 K": [null, null, null, null], "900 K": [null, null, null, null]}}, "conductivity_over_relaxation_time_1e18_per_ohm_m_s": {"300 K": [0.04, 0.4, 4.0, null], "600 K": [0.2, 0.41, 3.8, 32], "900 K": [1.3, 1.2, 3.6, null]}, "conductivity_over_relaxation_time_by_axis_1e18_per_ohm_m_s": {"best conducting": {"300 K": [0.12, 1.2, 12, 100], "600 K": [0.51, 1.2, 11, 94], "900 K": [3.3, 3.2, 10, 83]}, "second": {"300 K": [null, null, null, null], "600 K": [0.081, null, null, null], "900 K": [0.56, null, null, null]}, "third": {"300 K": [null, null, null, null], "600 K": [null, null, null, null], "900 K": [null, null, null, null]}}, "undoped_seebeck_coefficient_microvolt_per_K": {"300 K": -293, "600 K": null, "900 K": -125}, "undoped_seebeck_coefficient_with_scattering_by_density_of_states_microvolt_per_K": {"300 K": -687, "600 K": -340, "900 K": -237}, "undoped_seebeck_coefficient_by_axis_microvolt_per_K": {"best conducting": {"300 K": -171, "600 K": -98, "900 K": -88}, "second": {"300 K": -801, "600 K": -453, "900 K": -324}, "third": {"300 K": null, "600 K": null, "900 K": null}}, "undoped_conductivity_over_relaxation_time_1e18_per_ohm_m_s": {"300 K": 0.0015, "600 K": 0.22, "900 K": 1.3}, "undoped_conductivity_over_relaxation_time_by_axis_1e18_per_ohm_m_s": {"best conducting": {"300 K": 0.0037, "600 K": 0.53, "900 K": 3.3}, "second": {"300 K": 0.00083, "600 K": 0.11, "900 K": 0.59}, "third": {"300 K": null, "600 K": null, "900 K": null}}, "undoped_carriers_of_each_sign_per_cm3": {"300 K": 1.1e+16, "600 K": 1.7e+18, "900 K": 1.1e+19}, "fermi_level_below_the_valence_band_top_eV": {"300 K": [-0.13, -0.07, -0.01, 0.18], "600 K": [-0.26, -0.18, -0.05, 0.17], "900 K": [-0.29, -0.26, -0.11, 0.15]}, "conductivity_mass_in_electron_masses": {"300 K": [0.7, 0.7, 0.71, null], "600 K": [0.74, 0.74, 0.75, 0.89], "900 K": [0.81, 0.81, 0.82, null]}, "seebeck_mass_in_electron_masses": {"300 K": [2.4, 2.4, 2.2, 1.3], "600 K": [null, 1.7, 1.6, null], "900 K": [null, null, 1.4, null]}, "highest_power_factor_over_relaxation_time_1e10_W_per_m_K2_s": {"300 K": null, "600 K": null, "900 K": null}, "doping_at_that_power_factor_per_cm3": {"300 K": null, "600 K": null, "900 K": null}, "seebeck_coefficient_at_that_power_factor_microvolt_per_K": {"300 K": null, "600 K": null, "900 K": null}, "gap_of_these_bands_eV": 0.43}, "structure": {"cell": {"a": 16.908, "b": 3.679, "c": 10.614, "beta": 117.26}, "sites": [["In", "4i", 0.1568, 0, 0.3894], ["As", "4i", 0.441, 0, 0.2337], ["Se", "4i", 0.1451, 0, 0.9233], ["Se", "4i", 0.3182, 0, 0.4097], ["Se", "4i", 0.4313, 0, 0.8148]], "relaxed_in": "r²SCAN+rVV10", "starting_structure": "a calculated one from the Alexandria database"}, "ground_state": {"method": "r²SCAN+rVV10", "program": "dft", "energy_above_hull_meV_per_atom": 102, "magnetic_order": "none"}, "notes_on_the_results": {"notes": ["The undoped crystal's own electrons and holes change the coefficient by 10 μV/K or more up to 10¹⁹ per cm³ at 600 K and up to 10²⁰ at 900 K, and the second set's often at heavier doping and lower temperature too. Those values, of which some even have their sign reversed, hang on the gap, and on giving electrons and holes the same relaxation time. r²SCAN usually makes a gap too narrow. HSE06 gives these bands a gap of 0.87 eV.", "The bands have a gap of 0.43 eV, against a gap of 0.44 eV without spin–orbit coupling.", "Within 0.3 eV of their top, the valence bands have maxima at the zone-boundary point k = (1, 0, 0) (one valley) and at Γ (one valley, 0.17 eV lower). Here k is in the reciprocal axes of the conventional cell. Valleys with a barrier of under 15 meV between them count as one. Where two bands cross, the interpolation can make the crossing look like a valley.", "The sums count the calculated bands' states within 1.2 eV of the band edges, with BoltzTraP2's limit on the Fermi function's argument (fd._FD_XMAX) set to 60. For the second set, our script finds the mean squared velocity at each energy in bins of 0.005 meV, on up to eight randomly shifted k-meshes.", "BoltzTraP2 interpolated the bands from 1,873 k-points that symmetry leaves distinct, and misses further points near the edges by about 1 meV. The crystal's lattice planes lie up to 9.4 Å apart, so each k-point near a band edge was put on a line of 16 across the zone, at right angles to those planes. As a check, the sums were repeated with lines of half as many, and with a Fourier series that is smoother from one line to the next, each time with other random shifts. That changes the given tables of Seebeck coefficients and conductivities by 5% or less, with a coefficient's size taken as at least 86 μV/K and at most 500. Any that it changes by over 5%, or doesn't give, is null, as is an axis's coefficient wherever its conductivity is. So is any mass or power factor that rests on one, or itself changes by over 10%, or whose best doping isn't settled.", "The values without an axis are for grains of all orientations side by side. In so low a symmetry the axes are the conductivity's principal ones, which are found anew at each doping and temperature. It can conduct under 5% as well along the second and along the third as it does at best, so the coefficient there is of little use, and a few carriers of the other sign can set it.", "The remaining notes are on the crystal's structure and ground state.", "In r²SCAN+rVV10, a gap as narrow as this crystal's is often half the real one, or less."]}, "run_times": {"this_property": ["r²SCAN single point, 2 runs (10 atoms): 11 s (36 k-points) and 21 s (144 k-points) on 4 vCPUs (AMD EPYC).", "r²SCAN single point with band energies, 2 runs (10 atoms, 81 k-points): 9 s (bands at 52 k-points) and 15 s (bands at 132 k-points) on 16 vCPUs (AMD EPYC).", "r²SCAN single point with band energies, 3 runs (10 atoms, 81 k-points, bands at 10 k-points): 13 to 17 s each on 4 vCPUs (AMD EPYC), summing to 44 s.", "r²SCAN+SOC single point with band energies, 3 runs (10 atoms, 81 k-points): from 25 s (bands at 43 k-points) to 67 s (bands at 219 k-points) on 16 vCPUs, summing to 2.1 min.", "r²SCAN+SOC single point with band energies, 7 runs (10 atoms, 81 k-points): from 1.9 min (bands at 224 k-points) to 3.1 min (bands at 225 k-points) on 16 vCPUs (Intel Xeon), summing to 17 min.", "BoltzTraP2, band interpolation and Boltzmann transport, 3 runs (10 atoms, 8 bands): from 12 s (941 irreducible k-points) to 23 s (1,873 irreducible k-points) on 4 vCPUs (AMD EPYC), summing to 54 s.", "BoltzTraP2, band interpolation and search for valleys (10 atoms, 8 bands, 305 irreducible k-points): 3 s on 4 vCPUs (Intel Xeon).", "Together these used 5.3 vCPU-hours."]}}